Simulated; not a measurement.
{"formula": "MgHf2Co2Ir2Al", "space_group": "P-4m2", "property": "electric field gradients and quadrupole couplings", "method": {"name": "r²SCAN", "program": "dft", "known_error": "These runs use the DFT code's usual PAW data, as the ground state did."}, "notes": ["The gradients are for atoms at rest. Vzz is the tensor's principal value of largest size. A coupling is the size of eQVzz/h, for the isotope's tabulated quadrupole moment Q (Stone, IAEA, INDC(NDS)-0833, 2021). A site's number counts its element's sites in the structure's order.", "Spin–orbit coupling is left out, which can move the gradients at and beside Hf and Ir. In our tests it moved some heavy elements' by next to nothing, and Bi's in Bi₂Se₃ by over half.", "The gradients are those of the magnetic state, whose order, uneven filling of the orbitals or slight distortion can give a site a gradient or an asymmetry that the structure's symmetry forbids. Where it makes a site's atoms differ, the largest is given. An NQR line leaves out the hyperfine field of that order, which would split it.", "The remaining notes are on the crystal's structure and ground state.", "r²SCAN puts the magnetic metals Cr, Fe and Co too low in energy beside many of their compounds, so one that has been made can seem unstable, most of all where that element is among its competing phases.", "r²SCAN can give a metal moments that are too large, or that the real one lacks, and can choose the wrong order."], "caution": "Some of these results are doubtful; see the notes after them.", "structure": {"cell": {"a": 4.402, "c": 6.227}, "sites": [["Mg", "1a", 0, 0, 0], ["Hf", "1b", 0.5, 0.5, 0], ["Hf", "1d", 0, 0, 0.5], ["Co", "2g", 0, 0.5, 0.2561], ["Ir", "2g", 0, 0.5, 0.7436], ["Al", "1c", 0.5, 0.5, 0.5]], "relaxed_in": "r²SCAN", "starting_structure": "a calculated one from the Open Quantum Materials Database"}, "values": {"sites": {"Mg": {"Vzz_1e21_V_per_m2": -0.09, "asymmetry": 0.7, "isotope": "25Mg", "quadrupole_coupling_size_MHz": 0.45, "highest_NQR_line_MHz": 0.125}, "Hf1": {"Vzz_1e21_V_per_m2": 1.46, "asymmetry": 0.45, "isotope": "177Hf", "quadrupole_coupling_size_MHz": 119, "highest_NQR_line_MHz": 25.0}, "Hf2": {"Vzz_1e21_V_per_m2": 0.46, "asymmetry": 0.16, "isotope": "177Hf", "quadrupole_coupling_size_MHz": 37.3, "highest_NQR_line_MHz": 7.97}, "Co": {"Vzz_1e21_V_per_m2": 0.37, "asymmetry": 0.27, "isotope": "59Co", "quadrupole_coupling_size_MHz": 3.75, "highest_NQR_line_MHz": 0.797}, "Ir": {"Vzz_1e21_V_per_m2": 5.12, "asymmetry": 0.72, "Vzz_axis": "at right angles to c", "isotope": "191Ir", "quadrupole_coupling_size_MHz": 101, "highest_NQR_line_MHz": 54.7}, "Al": {"Vzz_1e21_V_per_m2": 0.06, "asymmetry": 0.69, "isotope": "27Al", "quadrupole_coupling_size_MHz": 0.224, "highest_NQR_line_MHz": 0.062}}}, "ground_state": {"method": "r²SCAN", "program": "dft", "energy_above_hull_meV_per_atom": 15, "magnetic_order": "antiferromagnetic"}, "notes_on_the_results": {"notes": ["At Ir, a coarser mesh of k-points changes the gradient by 6%.", "By Löwdin's projections in the DFT code, Ir's d orbitals hold 8.14 electrons, and dxy + dx²−y² − (dxz + dyz)/2 − dz² is −0.05, with z along the axis of Vzz. These counts move charge from anions to cations, so they compare only between sites with like neighbours, and to about 0.03 electron. A positive imbalance makes Vzz more positive, but uneven p orbitals, which aren't counted, often outweigh it.", "The gradient at Ir is less sure than the known error says.", "At Mg, Hf1, Hf2, Co and Al, a coarser mesh of k-points may change the gradient by up to a quarter, or by 0.04 × 10²¹ V/m² where it is small."]}, "run_times": {"this_property": ["r²SCAN single point with electric field gradients (16 atoms, 768 k-points, spin-polarised): 2.4 min on 16 vCPUs (Intel Xeon).", "r²SCAN single point with electric field gradients on a coarser k-mesh as a check (16 atoms, 360 k-points, spin-polarised): 8.9 min on 4 vCPUs (Intel Xeon).", "r²SCAN single point (16 atoms, 400 k-points, spin-polarised): 1.7 min on 16 vCPUs (AMD EPYC).", "Together these used 1.7 vCPU-hours."]}}